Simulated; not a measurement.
{"formula": "C10H21ClCuN3Si", "space_group": "P-1", "property": "Bader charges", "method": {"name": "r²SCAN+rVV10, with Bader's analysis of the density", "program": "our DFT code", "known_error": "In our tests on over 100 crystals, our DFT code's and VASP's mean charges of an element differed by 0.01 e in the median, and by about 0.3 e at most, in perchlorates, where our DFT code's match a calculation with all the electrons."}, "notes": ["Sites are numbered by element in the order of the structure's list, and are given only where an element's atoms differ by 0.05 e or more.", "A Bader charge is not an oxidation state: in a salt it's usually smaller, and in an alloy it also counts how the atoms share the space.", "Our own script averages the atoms' charges, and gives any maximum of the density on a bond between two like atoms of a non-metal or metalloid to those atoms.", "The remaining notes are on the crystal's structure and ground state.", "r²SCAN binds monovalent Cu in halides too weakly against divalent Cu and the metal, by 0.3 to 0.5 eV for each Cu atom in our tests against measurement. So it makes the real CuCl, CuBr and CuI unstable, and halides with less Cu too stable.", "r²SCAN+rVV10 puts Cu's and Ag's filled d levels too high, so such a compound's gap is typically 0.6 to 1.1 eV too narrow, and can close."], "values": {"mean_charges_e": {"N": -1.37, "H": 0.03, "Cu": 0.55, "Si": 2.99, "C": 0.06, "Cl": -0.66}, "charges_of_unlike_sites_e": {"N1": -1.27, "N2": -1.27, "N3": -1.57, "C1": 1.66, "C2": -0.81, "C3": 0.33, "C4": 0.34, "C5": -0.83, "C6": 0.02, "C7": 0.35, "C8": 0.34, "C9": -0.79, "C10": 0.02}, "mean_basin_volumes_Å3": {"N": 12.3, "H": 6.5, "Cu": 18.9, "Si": 4.2, "C": 9.3, "Cl": 31.7}}, "structure": {"cell": {"a": 7.592, "b": 9.474, "c": 10.372, "alpha": 110.89, "beta": 96.8, "gamma": 106.54}, "sites": [["N", "2i", 0.0431, 0.3077, 0.1387], ["N", "2i", 0.1601, 0.543, 0.8423], ["N", "2i", 0.1587, 0.5852, 0.278], ["H", "2i", 0.0291, 0.1908, 0.4009], ["H", "2i", 0.0233, 0.8934, 0.0502], ["H", "2i", 0.1015, 0.4032, 0.4924], ["H", "2i", 0.138, 0.9406, 0.3327], ["H", "2i", 0.1521, 0.9251, 0.925], ["H", "2i", 0.182, 0.2895, 0.5739], ["H", "2i", 0.1884, 0.1954, 0.2295], ["H", "2i", 0.2084, 0.7466, 0.1117], ["H", "2i", 0.2668, 0.2356, 0.0883], ["H", "2i", 0.2708, 0.0383, 0.5125], ["H", "2i", 0.2853, 0.655, 0.6128], ["H", "2i", 0.3495, 0.5585, 0.1472], ["H", "2i", 0.3756, 0.9507, 0.3755], ["H", "2i", 0.3697, 0.7552, 0.8575], ["H", "2i", 0.3617, 0.8673, 0.6774], ["H", "2i", 0.3743, 0.9186, 0.1081], ["H", "2i", 0.3671, 0.4643, 0.3997], ["H", "2i", 0.4354, 0.6677, 0.9707], ["H", "2i", 0.4542, 0.6954, 0.3251], ["H", "2i", 0.48, 0.7612, 0.5644], ["H", "2i", 0.5134, 0.4352, 0.2798], ["Cu", "2i", 0.1967, 0.3525, 0.8246], ["Si", "2i", 0.1641, 0.7458, 0.4358], ["C", "2i", 0.0089, 0.4474, 0.1909], ["C", "2i", 0.0612, 0.2898, 0.5057], ["C", "2i", 0.0977, 0.8404, 0.9728], ["C", "2i", 0.2203, 0.2863, 0.1851], ["C", "2i", 0.2442, 0.9366, 0.4108], ["C", "2i", 0.257, 0.8059, 0.0425], ["C", "2i", 0.3187, 0.6951, 0.926], ["C", "2i", 0.3448, 0.5788, 0.2576], ["C", "2i", 0.3411, 0.7568, 0.5846], ["C", "2i", 0.3745, 0.4424, 0.2901], ["Cl", "2i", 0.2514, 0.1419, 0.8016]], "relaxed_in": "r²SCAN+rVV10", "starting_structure": "a measured one from the Crystallography Open Database"}, "ground_state": {"method": "r²SCAN+rVV10", "program": "our DFT code", "energy_above_hull_meV_per_atom": 157, "magnetic_order": "none"}, "notes_on_the_results": {"notes": ["The remaining notes are on the crystal's structure and ground state.", "Its volume ends 7% smaller than in the measured structure from which it began. The calculation leaves out thermal and zero-point expansion."]}, "run_times": {"this_property": ["Our DFT code, r²SCAN+rVV10 single point with Bader charges (74 atoms, 60 k-points): 39 s on 16 vCPUs (AMD EPYC)."]}}